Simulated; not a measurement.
{"formula": "Bi2CrPaO6", "space_group": "P1", "property": "magnetic ground state among collinear orders", "method": {"name": "r²SCAN+U (U = 1 eV on Cr)", "program": "dft", "known_error": "On oxides and halides with a U in our tests, it told rightly whether a magnet has a net moment or is an antiferromagnet in 158 of 184, missed measured ordered moments by 0.3 μB on average, and gave an order to 10 of 11 that really have none."}, "notes": ["The moments are spins alone, and a site's is that within a sphere whose radius is about 0.4 of its atom's shortest bond.", "A label such as Bi2 counts that element's sites, in the structure's order.", "The values with spin–orbit coupling rest on a further run, with no atom moved and the spins started along c. All the others leave it out.", "Few compounds of Pa have been made, so a missing competing phase is likelier than usual.", "In our tests on oxides, the gap in r²SCAN with a U missed measured ones by 0.5 eV on average, and was about as often too wide as too narrow.", "With spin–orbit coupling a gap in r²SCAN+U is usually too narrow, so it needn't be nearer the real one than the gap without."], "caution": "Some of these results are doubtful; see the notes after them.", "structure": {"cell": {"a": 5.655, "b": 5.259, "c": 6.576, "alpha": 73.33, "beta": 63.93, "gamma": 84.19}, "sites": [["Bi", "1a", 0, 0, 0], ["Bi", "1a", 0.4276, 0.4519, 0.1996], ["Cr", "1a", 0.176, 0.5734, 0.6332], ["Pa", "1a", 0.6767, 0.0642, 0.6268], ["O", "1a", 0.3598, 0.8441, 0.664], ["O", "1a", 0.3388, 0.2925, 0.8045], ["O", "1a", 0.6387, 0.8152, 0.9818], ["O", "1a", 0.7678, 0.2632, 0.2346], ["O", "1a", 0.924, 0.2756, 0.7235], ["O", "1a", 0.9836, 0.8321, 0.479]], "relaxed_in": "r²SCAN+U (U = 1 eV on Cr)", "starting_structure": "a calculated one from the Alexandria database"}, "values": {"magnetic_order": "antiferromagnetic", "kind_of_order_is_decided_in_this_method": true, "net_moment_μB_per_formula_unit": 0.0, "site_moments_μB": {"Bi2": [0.04, -0.04], "Cr": [2.62, -2.62]}, "with_spin_orbit": {"sizes_of_spin_moments_μB": {"Cr": 2.62}}, "without_it_on_the_same_k_points": {"sizes_of_spin_moments_μB": {"Cr": 2.62}}, "list_of_orders": [{"order": "the ground state's order (spins opposed in all of the Cr–Cr pairs at 5.26 Å, all at 5.66 Å and all at 6.52 Å)", "energy_meV_per_magnetic_atom": -0.7}, {"order": "spins opposed in half of the Cr–Cr pairs at 5.26 Å, all at 5.66 Å and all at 6.52 Å", "energy_meV_per_magnetic_atom": -0.6}, {"order": "spins opposed in none of the Cr–Cr pairs at 5.26 Å, all at 5.66 Å and all at 6.52 Å", "energy_meV_per_magnetic_atom": -0.5}, {"order": "parallel spins", "energy_meV_per_magnetic_atom": 0}]}, "ground_state": {"method": "r²SCAN+U", "program": "dft", "energy_above_hull_meV_per_atom": 290}, "notes_on_the_results": {"notes": ["By their coarse meshes of k-points, the list's energies can be several meV off.", "The lowest orders that were compared lie within 1 meV per magnetic atom of each other, so in this method the crystal would order only below about 10 K, if at all, unless other pairs of spins couple more strongly.", "The crystal's relaxation moved far from the starting structure.", "Spins are opposed in all of the Cr–Cr pairs at 5.26 Å and in all at 5.66 Å. The spins form alternating (1 −1 0) layers, 3.6 Å apart.", "This is the lowest state found from 15 collinear starts. The list's distances and energies, per Cr, are from rougher runs with fewer k-points, on the structure relaxed from parallel spins. With the full k-points, and relaxed only where that promised a gain, this state lies 0.7 meV per Cr below parallel spins. Relaxing this order promised next to no gain, so its structure is the one to which the parallel start relaxed. The list leaves out further states, from +0.2 up."]}}